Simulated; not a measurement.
{"formula": "Li5PaSe5", "space_group": "C2/m", "property": "Bader charges", "method": {"name": "r²SCAN, with Bader's analysis of the density", "program": "our DFT code", "known_error": "In our tests on over 100 crystals, our DFT code's and VASP's mean charges of an element differed by 0.01 e in the median, and by about 0.3 e at most, in perchlorates, where our DFT code's match a calculation with all the electrons."}, "notes": ["Sites are numbered by element in the order of the structure's list, and are given only where an element's atoms differ by 0.05 e or more.", "A Bader charge is not an oxidation state: in a salt it's usually smaller, and in an alloy it also counts how the atoms share the space.", "Our own script averages the atoms' charges, and gives any maximum of the density on a bond between two like atoms of a non-metal or metalloid to those atoms.", "The values leave out spin–orbit coupling.", "The remaining notes are on the crystal's structure and ground state.", "Few compounds of Pa have been made, so a missing competing phase is likelier than usual.", "The gap in r²SCAN is typically 20 to 30% too narrow, by our tests.", "With spin–orbit coupling a gap in r²SCAN is usually too narrow, so it needn't be nearer the real one than the gap without."], "values": {"mean_charges_e": {"Li": 0.9, "Pa": 2.19, "Se": -1.34}, "charges_of_unlike_sites_e": {"Se1": -1.25, "Se2": -1.4, "Se3": -1.33}, "mean_basin_volumes_Å3": {"Li": 4.3, "Pa": 19.4, "Se": 41.2}}, "structure": {"cell": {"a": 12.747, "b": 5.543, "c": 7.766, "beta": 109.97}, "sites": [["Li", "2a", 0, 0, 0], ["Li", "4i", 0.3069, 0, 0.1785], ["Li", "4i", 0.3086, 0, 0.6335], ["Pa", "2c", 0, 0, 0.5], ["Se", "2d", 0, 0.5, 0.5], ["Se", "4i", 0.1512, 0, 0.3178], ["Se", "4i", 0.1697, 0, 0.8304]], "relaxed_in": "r²SCAN", "starting_structure": "a calculated one from the Alexandria database"}, "ground_state": {"method": "r²SCAN", "program": "our DFT code", "energy_above_hull_meV_per_atom": 41, "magnetic_order": "none"}, "notes_on_the_results": {"notes": ["The basins leave out 4% of the cell, where the density is under 0.001 electrons per bohr³."]}, "run_times": {"this_property": ["Our DFT code, r²SCAN single point with Bader charges (11 atoms, 180 k-points): 35 s on 4 vCPUs (Intel Xeon)."]}}